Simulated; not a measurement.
{"formula": "CrRh5Cu2", "space_group": "I4/mmm", "property": "Bader charges", "method": {"name": "r²SCAN, with Bader's analysis of the density", "program": "our DFT code", "known_error": "In our tests on over 100 crystals, our DFT code's and VASP's mean charges of an element differed by 0.01 e in the median, and by about 0.3 e at most, in perchlorates, where our DFT code's match a calculation with all the electrons."}, "notes": ["A Bader charge is not an oxidation state: in a salt it's usually smaller, and in an alloy it also counts how the atoms share the space.", "Our own script averages the atoms' charges, and gives any maximum of the density on a bond between two like atoms of a non-metal or metalloid to those atoms.", "Electrons between the atoms, as in an electride, count as an atom's unless the density has a maximum there.", "The remaining notes are on the crystal's structure and ground state.", "r²SCAN puts the magnetic metals Cr, Fe and Co too low in energy beside many of their compounds, so one that has been made can seem unstable, most of all where that element is among its competing phases.", "r²SCAN can give a metal moments that are too large, or that the real one lacks, and can choose the wrong order."], "values": {"mean_charges_e": {"Cr": 1.04, "Rh": -0.28, "Cu": 0.17}, "mean_basin_volumes_Å3": {"Cr": 9.3, "Rh": 14.8, "Cu": 10.9}}, "structure": {"cell": {"a": 3.801, "c": 14.543}, "sites": [["Cr", "2a", 0, 0, 0], ["Rh", "2b", 0, 0, 0.5], ["Rh", "8g", 0, 0.5, 0.126], ["Cu", "4e", 0, 0, 0.2503]], "relaxed_in": "r²SCAN", "starting_structure": "a calculated one from the Alexandria database"}, "ground_state": {"method": "r²SCAN", "program": "our DFT code", "energy_above_hull_meV_per_atom": 38, "magnetic_order": "ferromagnetic"}, "run_times": {"this_property": ["Our DFT code, r²SCAN single point with Bader charges (8 atoms, 972 k-points, spin-polarised): 79 s on 4 vCPUs (AMD EPYC)."]}}